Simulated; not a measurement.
{"material": "amorphous SiO₂/largely crystalline HfO₂ with an oxide layer of 75% Ca and 25% V", "family": "dipole layers between amorphous silica and largely crystalline hafnia", "design": {"dopant": "Ca", "codopant": "V", "share": 25}, "added_cations_1e14_per_cm2": {"Ca": 5.44, "V": 1.81}, "method": "Learned potentials made this structure. NEP89 quenched the two films, and PET-MAD relaxed them, and then, with every mass set to 25 u, melted the middle of the stack at 5000 K, held it at 3200 K for 4.5 ps, cooled it to 1400 K in 9 ps and then to 100 K, and relaxed it. r²SCAN at 500 eV (PAW, Γ point, dipole correction) then relaxed it for up to 12 steps, towards 0.12 eV/Å. Atoms tagged 0 stayed where the potentials put them, and those tagged 2 moved as one body. The undoped stacks' and crystalline oxides' values were calculated beforehand in the DFT code, with the same PAW files. A threshold shift is the vacuum step of a blank, which is the same stack with a layer of HfO₂, less this stack's.", "check_against_measurements": "This method missed its check: for six elements, differences between mean shifts were 0.32 V off, where 0.25 was allowed and predicting no change gives 0.44. That supports a large change's direction, and not its size. The other quantities are unchecked. No measured shift was compared for Ca. No measured shift was compared for V.", "limits": "There is no silicon channel, gate metal or fixed charge, and the layer was put at the interface by hand. The potentials have no explicit long-range electrostatics. PET-MAD's energies favour large dipoles more than r²SCAN's do, so it probably exaggerates differences between layers. The slab's free faces can set its gap. The melt's height is fixed by an assumed volume for each oxide, which the added thickness mostly repeats.", "note": "This is one small glass. Its step scatters from glass to glass by 0.6 to 1.2 V, depending on the layer, so only the mean of many is a prediction. A state's shares are as the DFT code divides it among the atoms, and another division would give other shares.", "zero_of_the_shifts": "The blank only adds HfO₂ to HfO₂, which should shift nothing, yet its vacuum step lies 0.26 ± 0.05 V from that of the stack with no layer, for an unknown cause. So the zero of these shifts is unsure by about that much, and those from the blank were mostly more negative than the measured ones.", "threshold_shift_of_all_cells_V": {"mean": -0.585, "standard_error": 0.078, "cells": 127, "mean_from_the_stack_with_no_layer": -0.326}, "r2SCAN": {"vacuum_step_hafnia_less_silica_eV": -1.504, "slab_gap_eV": 2.586, "highest_filled_state_shares": {"O": 0.95, "Si": 0.0, "Hf": 0.05, "Ca": 0.0, "V": 0.0}, "lowest_empty_state_shares": {"O": 0.22, "Si": 0.0, "Hf": 0.03, "Ca": 0.01, "V": 0.74}, "threshold_shift_V": 0.414, "largest_force_left_eV_per_angstrom": 0.103, "dopants": {"Ca": {"effective_coordination_number": 4.85, "oxygen_bond_angstrom": 2.357, "share_of_its_oxygens_on_Si": 0.42, "share_of_its_oxygens_on_Hf": 0.75}, "V": {"effective_coordination_number": 3.96, "oxygen_bond_angstrom": 1.725, "share_of_its_oxygens_on_Si": 0.22, "share_of_its_oxygens_on_Hf": 0.56}}, "Si_O_Si_bridges": 43, "oxygens_on_one_Si": 10, "O_O_bonds": 0}, "structure_from_the_learned_potentials": {"cell_angstrom": [10.5, 10.5, 29.0], "elements": "O O O Si O O Si Si O O O O O O Si O O Si Si O O O Si O O Si Si Si Si O O O Si Si O O O O O O O O O Si O Si O O O O O O Si Si Si O Si O Si O Si O O Si O Si Si O O O O O O O Hf Hf O O O Hf O O O Hf O Hf Hf O O O O Hf O Hf O O Hf O Hf O Hf O O Hf O Hf O O O O O O Hf O O O O Hf Hf Hf O O O O O Hf O Hf O O O Hf Hf Hf O O Hf O Hf O O O O O Ca O O O O V V Ca Ca Ca O Ca O O O O O Ca O", "tags": "0101010001001100011110011111000000101000011100110011001110000000111100112121111221111222211111112111122221221222211122112221111212112112212211211111111111111111111", "positions_angstrom": [[1.491, 1.993, 8.769], [2.277, 4.056, 10.273], [9.067, 2.102, 5.263], [4.834, 8.942, 11.686], [9.126, 8.83, 7.421], [0.278, 3.787, 12.089], [10.117, 4.784, 8.145], [3.852, 3.66, 6.432], [1.049, 8.034, 7.487], [4.992, 8.547, 10.118], [8.272, 7.332, 5.42], [5.706, 0.946, 7.99], [7.139, 2.276, 9.625], [0.484, 10.167, 8.618], [5.2, 6.271, 7.047], [8.322, 10.027, 5.225], [3.523, 3.583, 7.992], [0.675, 0.878, 9.602], [0.949, 4.7, 10.942], [5.16, 9.96, 14.665], [9.473, 9.855, 11.748], [2.605, 4.09, 5.52], [10.39, 8.672, 8.423], [1.356, 0.376, 11.018], [1.112, 8.53, 12.223], [7.083, 2.692, 11.21], [8.665, 0.508, 10.946], [6.568, 3.37, 15.648], [1.323, 4.971, 5.894], [8.034, 4.657, 5.617], [4.728, 7.453, 6.041], [4.507, 6.543, 8.494], [7.152, 0.854, 8.741], [3.943, 8.838, 6.336], [2.512, 7.68, 9.94], [4.949, 4.838, 6.342], [10.309, 4.878, 9.758], [9.481, 3.463, 7.441], [6.614, 1.457, 5.544], [8.233, 0.871, 7.522], [0.058, 4.29, 5.155], [7.617, 10.281, 9.887], [1.55, 6.058, 11.726], [3.889, 7.899, 9.12], [1.112, 4.947, 7.522], [1.286, 8.006, 5.875], [9.72, 1.413, 10.106], [3.71, 1.888, 10.081], [4.82, 10.1, 5.91], [6.773, 6.34, 7.308], [7.669, 4.077, 11.749], [9.999, 7.932, 9.761], [9.26, 3.594, 5.824], [5.319, 1.043, 6.4], [2.768, 2.901, 9.241], [3.625, 7.94, 12.247], [4.189, 1.627, 11.609], [9.29, 6.03, 7.505], [9.034, 8.709, 5.796], [0.013, 8.662, 5.147], [8.076, 6.075, 6.424], [2.578, 8.879, 5.486], [1.52, 6.485, 5.397], [8.101, 0.973, 5.899], [6.698, 7.667, 15.188], [2.192, 7.548, 11.512], [0.569, 10.064, 12.208], [0.559, 0.387, 13.56], [3.565, 8.89, 7.916], [4.25, 2.17, 6.004], [4.487, 0.032, 11.802], [7.891, 1.471, 11.969], [6.885, 5.367, 23.147], [1.217, 2.772, 17.845], [4.173, 5.604, 23.247], [4.372, 10.231, 19.305], [3.908, 8.362, 18.955], [2.223, 6.542, 20.066], [6.261, 8.592, 12.399], [4.29, 1.702, 23.286], [8.197, 0.253, 23.289], [6.4, 6.563, 19.247], [7.216, 3.859, 19.917], [6.7, 7.136, 17.119], [7.902, 3.684, 14.79], [6.955, 7.295, 22.46], [1.391, 3.56, 21.678], [5.252, 7.317, 23.68], [10.471, 3.484, 23.266], [8.881, 1.002, 18.389], [7.897, 8.498, 18.022], [0.947, 5.071, 18.827], [4.689, 6.673, 17.198], [4.332, 1.022, 15.654], [8.185, 1.355, 20.894], [1.798, 5.777, 17.15], [9.548, 9.075, 23.082], [2.178, 3.814, 19.918], [4.414, 6.428, 19.313], [7.958, 5.691, 17.254], [7.098, 2.029, 19.006], [8.014, 8.053, 23.853], [8.3, 6.177, 21.316], [9.163, 5.104, 22.841], [5.68, 1.951, 21.853], [0.555, 0.912, 18.203], [2.704, 2.111, 22.205], [4.884, 5.391, 21.432], [6.526, 10.482, 19.627], [2.319, 5.017, 22.684], [2.968, 10.493, 23.446], [8.472, 9.008, 21.372], [6.375, 3.873, 21.698], [0.009, 4.129, 14.746], [3.415, 9.744, 21.149], [4.487, 0.202, 17.383], [10.246, 6.764, 23.326], [4.163, 8.931, 22.916], [9.124, 4.376, 13.267], [3.269, 2.694, 18.568], [4.62, 3.652, 23.761], [5.481, 0.012, 23.406], [8.008, 3.291, 22.745], [5.065, 2.001, 19.222], [10.182, 6.7, 19.003], [8.445, 5.683, 19.224], [4.04, 4.62, 18.503], [9.375, 1.796, 22.623], [2.964, 5.037, 14.571], [0.196, 0.347, 23.234], [5.61, 4.688, 15.602], [3.713, 5.027, 16.415], [6.817, 0.111, 21.781], [8.609, 9.7, 19.355], [9.652, 4.17, 18.686], [2.866, 7.345, 23.142], [1.677, 0.215, 21.713], [10.389, 0.96, 16.14], [1.283, 6.822, 21.935], [5.788, 8.766, 21.513], [0.353, 1.791, 21.127], [0.095, 5.123, 21.234], [0.825, 8.791, 22.049], [0.116, 9.787, 19.449], [0.948, 6.218, 14.633], [5.679, 2.285, 14.817], [3.651, 2.888, 16.569], [3.325, 2.31, 12.764], [9.37, 6.245, 13.14], [1.02, 10.276, 15.477], [6.537, 9.064, 14.185], [1.445, 2.575, 13.89], [4.674, 4.045, 13.445], [1.493, 8.136, 18.446], [1.59, 10.012, 17.176], [8.745, 7.628, 11.477], [7.06, 2.778, 17.104], [2.503, 0.872, 19.383], [2.506, 0.674, 15.03], [7.864, 9.925, 14.32], [0.747, 8.666, 15.148], [9.452, 3.291, 16.548], [5.541, 2.587, 11.726]]}, "structure_after_r2SCAN": {"cell_angstrom": [10.5, 10.5, 29.0], "elements": "O O O Si O O Si Si O O O O O O Si O O Si Si O O O Si O O Si Si Si Si O O O Si Si O O O O O O O O O Si O Si O O O O O O Si Si Si O Si O Si O Si O O Si O Si Si O O O O O O O Hf Hf O O O Hf O O O Hf O Hf Hf O O O O Hf O Hf O O Hf O Hf O Hf O O Hf O Hf O O O O O O Hf O O O O Hf Hf Hf O O O O O Hf O Hf O O O Hf Hf Hf O O Hf O Hf O O O O O Ca O O O O V V Ca Ca Ca O Ca O O O O O Ca O", "tags": "0101010001001100011110011111000000101000011100110011001110000000111100112121111221111222211111112111122221221222211122112221111212112112212211211111111111111111111", "positions_angstrom": [[1.491, 1.993, 8.769], [2.292, 4.035, 10.273], [9.067, 2.102, 5.263], [4.823, 8.906, 11.673], [9.126, 8.83, 7.421], [0.284, 3.747, 12.071], [10.117, 4.784, 8.145], [3.852, 3.66, 6.432], [1.049, 8.034, 7.487], [4.983, 8.533, 10.107], [8.272, 7.332, 5.42], [5.706, 0.946, 7.99], [7.144, 2.276, 9.607], [0.47, 10.171, 8.608], [5.2, 6.271, 7.047], [8.322, 10.027, 5.225], [3.523, 3.583, 7.992], [0.667, 0.878, 9.593], [0.956, 4.669, 10.934], [5.234, 9.879, 14.652], [9.467, 9.831, 11.702], [2.605, 4.09, 5.52], [10.39, 8.672, 8.423], [1.356, 0.358, 10.997], [1.088, 8.505, 12.182], [7.069, 2.67, 11.193], [8.659, 0.496, 10.93], [6.482, 3.282, 15.531], [1.323, 4.971, 5.894], [8.034, 4.657, 5.617], [4.728, 7.453, 6.041], [4.507, 6.543, 8.494], [7.152, 0.854, 8.741], [3.943, 8.838, 6.336], [2.505, 7.663, 9.928], [4.949, 4.838, 6.342], [10.312, 4.863, 9.757], [9.481, 3.463, 7.441], [6.614, 1.457, 5.544], [8.233, 0.871, 7.522], [0.058, 4.29, 5.155], [7.604, 10.276, 9.878], [1.538, 6.034, 11.698], [3.879, 7.894, 9.114], [1.112, 4.947, 7.522], [1.286, 8.006, 5.875], [9.718, 1.413, 10.107], [3.709, 1.846, 10.054], [4.82, 10.1, 5.91], [6.773, 6.34, 7.308], [7.662, 4.056, 11.708], [10.022, 7.912, 9.752], [9.26, 3.594, 5.824], [5.319, 1.043, 6.4], [2.776, 2.884, 9.235], [3.605, 7.921, 12.234], [4.184, 1.581, 11.582], [9.29, 6.03, 7.505], [9.034, 8.709, 5.796], [0.013, 8.662, 5.147], [8.076, 6.075, 6.424], [2.578, 8.879, 5.486], [1.52, 6.485, 5.397], [8.101, 0.973, 5.899], [6.694, 7.524, 15.109], [2.178, 7.521, 11.495], [0.555, 10.039, 12.168], [0.513, 0.34, 13.528], [3.565, 8.89, 7.916], [4.25, 2.17, 6.004], [4.497, -0.005, 11.795], [7.878, 1.452, 11.956], [6.717, 5.194, 23.013], [1.102, 2.63, 17.69], [4.005, 5.431, 23.113], [4.215, 10.099, 19.191], [3.768, 8.241, 18.816], [2.083, 6.394, 19.933], [6.241, 8.518, 12.376], [4.122, 1.528, 23.153], [8.029, 0.079, 23.155], [6.259, 6.412, 19.145], [7.09, 3.685, 19.801], [6.586, 6.985, 17.038], [7.825, 3.6, 14.701], [6.787, 7.121, 22.327], [1.223, 3.387, 21.544], [5.084, 7.144, 23.546], [10.303, 3.311, 23.132], [8.744, 0.864, 18.258], [7.772, 8.361, 17.916], [0.83, 4.919, 18.682], [4.561, 6.555, 17.095], [4.282, 0.93, 15.543], [8.03, 1.168, 20.756], [1.671, 5.687, 17.005], [9.38, 8.901, 22.948], [2.019, 3.646, 19.79], [4.27, 6.302, 19.199], [7.826, 5.541, 17.164], [6.953, 1.877, 18.876], [7.846, 7.879, 23.72], [8.132, 6.004, 21.182], [8.996, 4.931, 22.707], [5.512, 1.778, 21.72], [0.44, 0.776, 18.117], [2.536, 1.938, 22.071], [4.716, 5.218, 21.298], [6.362, 10.332, 19.491], [2.151, 4.844, 22.55], [2.8, 10.32, 23.312], [8.304, 8.835, 21.238], [6.207, 3.7, 21.565], [-0.06, 3.995, 14.73], [3.246, 9.576, 21.016], [4.372, 0.149, 17.292], [10.079, 6.591, 23.193], [3.995, 8.758, 22.782], [9.109, 4.3, 13.236], [3.144, 2.56, 18.436], [4.453, 3.478, 23.628], [5.313, -0.161, 23.273], [7.84, 3.118, 22.611], [4.927, 1.913, 19.132], [10.056, 6.53, 18.882], [8.328, 5.496, 19.12], [3.848, 4.504, 18.384], [9.207, 1.623, 22.49], [2.87, 4.926, 14.472], [0.028, 0.173, 23.1], [5.521, 4.602, 15.506], [3.621, 4.91, 16.305], [6.649, -0.062, 21.647], [8.469, 9.571, 19.242], [9.542, 4.0, 18.562], [2.698, 7.171, 23.008], [1.509, 0.042, 21.579], [10.301, 0.807, 16.062], [1.115, 6.648, 21.801], [5.62, 8.592, 21.38], [0.18, 1.618, 20.982], [-0.073, 4.953, 21.096], [0.657, 8.617, 21.916], [-0.022, 9.631, 19.332], [0.859, 6.111, 14.686], [5.592, 2.22, 14.68], [3.545, 2.778, 16.435], [3.304, 2.243, 12.735], [9.375, 6.165, 13.151], [0.957, 10.147, 15.403], [6.574, 8.949, 14.149], [1.444, 2.511, 13.911], [4.614, 4.023, 13.344], [1.347, 7.978, 18.305], [1.516, 9.892, 17.102], [8.824, 7.58, 11.49], [6.926, 2.649, 16.982], [2.362, 0.749, 19.275], [2.472, 0.504, 14.954], [7.945, 9.755, 14.225], [0.685, 8.541, 15.071], [9.344, 3.054, 16.454], [5.527, 2.553, 11.689]]}, "run_times": ["melt and quench of 2 cells with the learned potential PET-MAD, 64 runs (163 atoms): 2,409 to 5,309 s each on 4 vCPUs (AMD EPYC, Intel Xeon).", "r²SCAN relaxation, 127 runs (163 atoms): 123 to 1,104 s each on 16 vCPUs (AMD EPYC, Intel Xeon).", "HSE06 single point, 4 runs (163 atoms): 705 to 958 s each on 16 vCPUs (AMD EPYC, Intel Xeon)."]}